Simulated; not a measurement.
{"series": "Planar faults in hcp Cd", "what_changes": "the fault or slip", "about": "These values are gathered from the members' own records, and the series may have further members that aren't given here. A pair of members is compared in the methods that have both. The methods disagree on it if two put it in opposite orders, each by more than any stated margin, and it's otherwise too close to tell if one is within that margin. Signs are counted likewise. A percentage is null where the mean size is within the margin. Agreement between methods doesn't show that they're right.", "quantities": [{"quantity": "the fault's energy, in mJ/m²", "methods_and_checks": [{"for": ["I1 stacking fault on (0 0 0 1)", "I2 stacking fault on (0 0 0 1)", "I3 (T2) stacking fault on (0 0 0 1)", "extrinsic stacking fault on (0 0 0 1)", "inclusion of four cubically stacked layers on (0 0 0 1)"], "about": "r²SCAN relaxed a member in the DFT code, with plane waves and PAW, and any other functional is a single point on that structure, scaled to its own volume but for HSE06 and TASK. Against measured intrinsic faults in eight fcc metals, three of them from compilations, the median error was 7% (11 mJ/m²) in r²SCAN, 9% in PBEsol and 21% in RPBE. Other stackings weren't checked, nor any hcp metal but Co."}, {"for": ["coherent twin boundary on (1 0 -1 1)", "coherent twin boundary on (1 0 -1 2)"], "about": "r²SCAN relaxed a member in the DFT code, with plane waves and PAW, and any other functional is a single point on that structure, scaled to its own volume but for HSE06 and TASK. Boundaries of this sort haven't been checked against measurements."}], "members": [{"member": "I1 stacking fault on (0 0 0 1)", "r2SCAN": 27.8, "PBEsol": 32.7, "RPBE": 13.0, "LDA": 34.2}, {"member": "I2 stacking fault on (0 0 0 1)", "r2SCAN": 62.6, "PBEsol": 71.4, "RPBE": 23.9, "LDA": 75.4}, {"member": "I3 (T2) stacking fault on (0 0 0 1)", "r2SCAN": 51.3, "PBEsol": 58.6, "RPBE": 27.8, "LDA": 61.8}, {"member": "coherent twin boundary on (1 0 -1 1)", "note": "Bonds far from the fault changed by up to 0.08 Å (3%), so the crystal is soft or unstable, and the energy depends on the cell's height.", "r2SCAN": 117.0, "PBEsol": 121.0, "RPBE": 68.1, "LDA": 122.0}, {"member": "coherent twin boundary on (1 0 -1 2)", "r2SCAN": 83.2, "PBEsol": 52.2, "RPBE": 15.9, "LDA": 63.5}, {"member": "extrinsic stacking fault on (0 0 0 1)", "r2SCAN": 92.4, "PBEsol": 104.0, "RPBE": 32.9, "LDA": 112.0}, {"member": "inclusion of four cubically stacked layers on (0 0 0 1)", "r2SCAN": 120.0, "PBEsol": 134.0, "RPBE": 46.0, "LDA": 146.0}], "agreement": {"margin": 2.0, "all methods": {"on_each_member's_sign": {"agree": 7, "disagree": 0}, "on_each_pair's_order": {"agree": 17, "disagree": 4}}, "PBEsol against r2SCAN": {"on_each_member's_sign": {"agree": 7, "disagree": 0}, "on_each_pair's_order": {"agree": 19, "disagree": 2}, "mean_difference": 2.8, "mean_absolute_difference_as_percent_of_the_mean_size": 14.7, "mean_absolute_difference_in_changes_between_members_as_percent_of_their_mean_size": 35.2}, "RPBE against r2SCAN": {"on_each_member's_sign": {"agree": 7, "disagree": 0}, "on_each_pair's_order": {"agree": 17, "disagree": 4}, "mean_difference": -46.7, "mean_absolute_difference_as_percent_of_the_mean_size": 58.9, "mean_absolute_difference_in_changes_between_members_as_percent_of_their_mean_size": 65.3}, "LDA against r2SCAN": {"on_each_member's_sign": {"agree": 7, "disagree": 0}, "on_each_pair's_order": {"agree": 19, "disagree": 1, "too_close_to_tell": 1}, "mean_difference": 8.66, "mean_absolute_difference_as_percent_of_the_mean_size": 18.0, "mean_absolute_difference_in_changes_between_members_as_percent_of_their_mean_size": 39.4}}}]}